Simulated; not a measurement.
{"formula": "Cs2GaVF6", "space_group": "R-3m", "property": "magnetic ground state among collinear orders", "method": {"name": "r²SCAN+U (U = 1 eV on V)", "program": "dft", "known_error": "On oxides and halides with a U in our tests, it told rightly whether a magnet has a net moment or is an antiferromagnet in 158 of 184, missed measured ordered moments by 0.3 μB on average, and gave an order to 10 of 11 that really have none. Its competing phases and elements may have used any of our builds. Put on one zero, their energies agreed within 0.13 meV per atom in nine of ten, but about one magnetic run in fifty ended in another state."}, "notes": ["The moments are spins alone, and a site's is that within a sphere whose radius is about 0.4 of its atom's shortest bond.", "In our tests on five chlorides and bromides, the gap in r²SCAN with a U was up to 1.5 eV too narrow. We have tested no fluoride, whose gap may be several eV too narrow.", "With a U, an order of the d orbitals can distort a crystal far more than it really does."], "caution": "Some of these results are doubtful; see the notes after them.", "structure": {"cell": {"a": 6.357, "c": 15.644}, "sites": [["Cs", "6c", 0, 0, 0.2493], ["Ga", "3a", 0, 0, 0], ["V", "3b", 0, 0, 0.5], ["F", "18h", 0.1448, 0.8552, 0.5723]], "relaxed_in": "r²SCAN+U (U = 1 eV on V)", "starting_structure": "a calculated one from the Alexandria database"}, "values": {"magnetic_order": "ferromagnetic", "kind_of_order_is_decided_in_this_method": false, "net_moment_μB_per_formula_unit": 2.0, "magnetisation_T": 0.13, "site_moments_μB": {"V": 1.55}, "list_of_orders": [{"order": "spins opposed in 2/3 of the V–V pairs at 6.36 Å and 1/3 at 6.38 Å", "energy_meV_per_magnetic_atom": -0.1}, {"order": "spins opposed in 2/3 of the V–V pairs at 6.36 Å and 2/3 at 6.38 Å", "energy_meV_per_magnetic_atom": 0.0}, {"order": "spins opposed in none of the V–V pairs at 6.36 Å and all at 6.38 Å", "energy_meV_per_magnetic_atom": 0.0}, {"order": "parallel spins", "energy_meV_per_magnetic_atom": 0}]}, "ground_state": {"method": "r²SCAN+U", "program": "dft", "energy_above_hull_meV_per_atom": 103}, "notes_on_the_results": {"notes": ["By their coarse meshes of k-points, the list's energies can be several meV off.", "The lowest orders that were compared lie within 1 meV per magnetic atom of each other, so in this method the crystal would order only below about 10 K, if at all, unless other pairs of spins couple more strongly.", "The crystal's structure is within 0.1 Å of space group Fm-3m.", "The crystal's relaxation began in space group Fm-3m with 10 atoms in the primitive cell, and didn't keep that symmetry.", "The magnetic order is undecided, since the lowest states are too close to rank with confidence. One of them has opposed spins and no net moment, and the values are for another.", "No state is clearly lower than this one, of those found from five collinear starts. The list's distances and energies, per V, are from rougher runs with fewer k-points, on the structure relaxed from parallel spins. With the full k-points, and relaxed only where that promised a gain, the best other state lies 0.1 meV per V lower. That is so slight that parallel spins are shown by convention. The list leaves out the state without moments, which lies at +2222.", "The electrons with a U may settle in several states, and this is the lowest that a search found in this cell. The orbitals with a U have less symmetry than the starting structure, and the atoms were free to follow. A run that starts from free atoms' orbitals, with high parallel spins, ends instead in a metal. That lies 58 meV per atom above the lowest state that a search of the orbitals finds, with both on a starting guess that a learned potential had relaxed and DFT hadn't."]}}